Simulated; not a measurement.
{"series": "Selective deposition: Ir(MeCp)(chd) [(1,3-cyclohexadiene)(methylcyclopentadienyl)iridium] on a layer of each inhibitor on bare TiN(100)", "what_changes": "the inhibitor", "about": "These values are gathered from the members' own records, and the series may have further members that aren't given here. A pair of members is compared in the methods that have both. The methods disagree on it if two put it in opposite orders, each by more than any stated margin, and it's otherwise too close to tell if one is within that margin. Signs are counted likewise. A percentage is null where the mean size is within the margin. Agreement between methods doesn't show that they're right.", "quantities": [{"quantity": "the whole precursor's adsorption energy on the full layer, in eV", "methods_and_checks": ["Plane-wave PAW DFT on slabs in the DFT code. Learned potentials proposed the structures, r²SCAN+rVV10 converged them, and any other method is a single point on those. Energies have no zero-point terms. Each member has the fastest of its searched reactions, by transition-state theory at 250 °C and 10 Pa, so the sort can change along the series. A product can fall back until its by-product leaves, or until a further step uses it up, which is assumed to take a second. An H atom that splits off an arriving molecule on a metal is assumed not to return. The layer is one packing in a small periodic cell, on an ideal slab, and a missing molecule repeats in every cell. A real layer has a range of gaps, and boundaries and dirt, and can spread aside to make room. A co-reactant can also change it, as by hydrolysing a silane's remaining ligands. So these numbers don't say whether a real film grows. No barrier in a layer has been checked against a measurement. Forty cases on layers were searched again, from another seed and with twice the effort. In r²SCAN+rVV10, 76 bound states moved by 0.06 eV on average (5% of the binding), and three were lower by 0.2 to 0.9 eV. 126 reactions' tops moved by 0.15 eV (13% of their mean distance from the gas's level): 12 were lower by 0.2 to 1.3 eV, and 14 higher by 0.2 to 1.0. So the fastest rate at 250 °C moved over a hundredfold on 17 of 75 faces. Both searches share their potentials and their rules for sites, and can miss the same path. These are calculated steps on ideal slabs, and no forecast of whether or where a film grows, even where the methods agree. A rule that we built on such steps called 22 of 50 published cases of selective deposition rightly (44%), where always saying “no selectivity” gets 25."], "members": [{"member": "BuSH [butanethiol]", "r²SCAN+rVV10": -0.49, "rev-vdW-DF2": -0.43, "optB88-vdW": -0.65}]}, {"quantity": "the energy of the fastest reaction's top on the full layer, from the reactants, in eV", "methods_and_checks": ["Plane-wave PAW DFT on slabs in the DFT code. Learned potentials proposed the structures, r²SCAN+rVV10 converged them, and any other method is a single point on those. Energies have no zero-point terms. Each member has the fastest of its searched reactions, by transition-state theory at 250 °C and 10 Pa, so the sort can change along the series. A product can fall back until its by-product leaves, or until a further step uses it up, which is assumed to take a second. An H atom that splits off an arriving molecule on a metal is assumed not to return. The layer is one packing in a small periodic cell, on an ideal slab, and a missing molecule repeats in every cell. A real layer has a range of gaps, and boundaries and dirt, and can spread aside to make room. A co-reactant can also change it, as by hydrolysing a silane's remaining ligands. So these numbers don't say whether a real film grows. No barrier in a layer has been checked against a measurement. Forty cases on layers were searched again, from another seed and with twice the effort. In r²SCAN+rVV10, 76 bound states moved by 0.06 eV on average (5% of the binding), and three were lower by 0.2 to 0.9 eV. 126 reactions' tops moved by 0.15 eV (13% of their mean distance from the gas's level): 12 were lower by 0.2 to 1.3 eV, and 14 higher by 0.2 to 1.0. So the fastest rate at 250 °C moved over a hundredfold on 17 of 75 faces. Both searches share their potentials and their rules for sites, and can miss the same path. These are calculated steps on ideal slabs, and no forecast of whether or where a film grows, even where the methods agree. A rule that we built on such steps called 22 of 50 published cases of selective deposition rightly (44%), where always saying “no selectivity” gets 25."], "members": [{"member": "BuSH [butanethiol]", "note": "[C₄H₉S]* + Ir(MeCp)(chd) → [C₄H₉S]Ir(MeCp)* + chd, where the inhibitor's group is in square brackets. Its top is a constrained structure, and no saddle. The single point of the reaction's top lies 0.09 eV below the run that made its structure, so the two are probably in different electronic states.", "r²SCAN+rVV10": 5.36, "rev-vdW-DF2": 5.58, "optB88-vdW": 5.16}]}, {"quantity": "the whole precursor's adsorption energy on the layer with one molecule missing, in eV", "methods_and_checks": ["Plane-wave PAW DFT on slabs in the DFT code. Learned potentials proposed the structures, r²SCAN+rVV10 converged them, and any other method is a single point on those. Energies have no zero-point terms. Each member has the fastest of its searched reactions, by transition-state theory at 250 °C and 10 Pa, so the sort can change along the series. A product can fall back until its by-product leaves, or until a further step uses it up, which is assumed to take a second. An H atom that splits off an arriving molecule on a metal is assumed not to return. The layer is one packing in a small periodic cell, on an ideal slab, and a missing molecule repeats in every cell. A real layer has a range of gaps, and boundaries and dirt, and can spread aside to make room. A co-reactant can also change it, as by hydrolysing a silane's remaining ligands. So these numbers don't say whether a real film grows. No barrier in a layer has been checked against a measurement. Forty cases on layers were searched again, from another seed and with twice the effort. In r²SCAN+rVV10, 76 bound states moved by 0.06 eV on average (5% of the binding), and three were lower by 0.2 to 0.9 eV. 126 reactions' tops moved by 0.15 eV (13% of their mean distance from the gas's level): 12 were lower by 0.2 to 1.3 eV, and 14 higher by 0.2 to 1.0. So the fastest rate at 250 °C moved over a hundredfold on 17 of 75 faces. Both searches share their potentials and their rules for sites, and can miss the same path. These are calculated steps on ideal slabs, and no forecast of whether or where a film grows, even where the methods agree. A rule that we built on such steps called 22 of 50 published cases of selective deposition rightly (44%), where always saying “no selectivity” gets 25."], "members": [{"member": "BuSH [butanethiol]", "r²SCAN+rVV10": -0.62, "rev-vdW-DF2": -0.55, "optB88-vdW": -0.82}]}, {"quantity": "the energy of the fastest reaction's top on the layer with one molecule missing, from the reactants, in eV", "methods_and_checks": ["Plane-wave PAW DFT on slabs in the DFT code. Learned potentials proposed the structures, r²SCAN+rVV10 converged them, and any other method is a single point on those. Energies have no zero-point terms. Each member has the fastest of its searched reactions, by transition-state theory at 250 °C and 10 Pa, so the sort can change along the series. A product can fall back until its by-product leaves, or until a further step uses it up, which is assumed to take a second. An H atom that splits off an arriving molecule on a metal is assumed not to return. The layer is one packing in a small periodic cell, on an ideal slab, and a missing molecule repeats in every cell. A real layer has a range of gaps, and boundaries and dirt, and can spread aside to make room. A co-reactant can also change it, as by hydrolysing a silane's remaining ligands. So these numbers don't say whether a real film grows. No barrier in a layer has been checked against a measurement. Forty cases on layers were searched again, from another seed and with twice the effort. In r²SCAN+rVV10, 76 bound states moved by 0.06 eV on average (5% of the binding), and three were lower by 0.2 to 0.9 eV. 126 reactions' tops moved by 0.15 eV (13% of their mean distance from the gas's level): 12 were lower by 0.2 to 1.3 eV, and 14 higher by 0.2 to 1.0. So the fastest rate at 250 °C moved over a hundredfold on 17 of 75 faces. Both searches share their potentials and their rules for sites, and can miss the same path. These are calculated steps on ideal slabs, and no forecast of whether or where a film grows, even where the methods agree. A rule that we built on such steps called 22 of 50 published cases of selective deposition rightly (44%), where always saying “no selectivity” gets 25."], "members": [{"member": "BuSH [butanethiol]", "note": "[C₄H₉S]* + Ir(MeCp)(chd) → [C₄H₉S]Ir(MeCp)* + chd, where the inhibitor's group is in square brackets. Its top is a constrained structure, and no saddle. The single point of the reaction's top lies 0.15 eV below the run that made its structure, so the two are probably in different electronic states.", "r²SCAN+rVV10": 3.44, "rev-vdW-DF2": 3.73, "optB88-vdW": 3.3}]}]}